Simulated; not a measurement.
{"title": "Infrared bands before and after a step. SiH₃CH₃(g) → SiH₃* + CH₃*, at the two atoms of one dimer (bare Si and bare Si) on otherwise H-covered Si(001)-2×1", "sort": "dissociative adsorption", "process": "epitaxy on Si from the vapour, or its doping, pretreatment or contamination", "equation": "SiH₃CH₃(g) → SiH₃* + CH₃*", "surface": "H-covered Si(001)-2×1: rows of dimers, eight to a cell. Each dangling bond bears H, except at the reacting site. The site is the two atoms of one dimer (Si and Si), which are bare. What it costs to uncover a site isn't counted. In the equation, * marks a group on the surface.", "molecules": ["methylsilane"], "series": [{"series": "dissociative adsorption, as the reaction changes (crystal: Si; face: (001)-2×1; cover of the other sites: H; at the two atoms of one dimer (bare Si and bare Si))", "what_changes": "the reaction", "here": "SiH₃CH₃(g) → SiH₃* + CH₃*"}, {"series": "dissociative adsorption, as the crystal changes (reaction: SiH₃CH₃(g) → SiH₃* + CH₃*; face: (001)-2×1; cover of the other sites: H; site: the two atoms of one dimer)", "what_changes": "the crystal", "here": "Si, at the two atoms of one dimer (bare Si and bare Si)"}, {"series": "dissociative adsorption, as the face changes (reaction: SiH₃CH₃(g) → SiH₃* + CH₃*; crystal: Si; cover of the other sites: H)", "what_changes": "the face", "here": "(001)-2×1, at the two atoms of one dimer (bare Si and bare Si)"}, {"series": "dissociative adsorption, as the cover of the other sites changes (reaction: SiH₃CH₃(g) → SiH₃* + CH₃*; crystal: Si; face: (001)-2×1; at the two atoms of one dimer (bare Si and bare Si))", "what_changes": "the cover of the other sites", "here": "H"}, {"series": "dissociative adsorption, as the site changes (reaction: SiH₃CH₃(g) → SiH₃* + CH₃*; crystal: Si; face: (001)-2×1; cover of the other sites: H)", "what_changes": "the site", "here": "at the two atoms of one dimer (bare Si and bare Si)"}, {"series": "dissociative adsorption, as the site's atoms change (reaction: SiH₃CH₃(g) → SiH₃* + CH₃*; crystal: Si; face: (001)-2×1; cover of the other sites: H; site: the two atoms of one dimer)", "what_changes": "the site's atoms", "here": "at the two atoms of one dimer (bare Si and bare Si)"}], "method": {"structures": "The slab has 7 atomic layers, and was built at the bulk's r²SCAN+rVV10 lattice constants. Its lowest two layers are held, as is the underside's ending of H. The top's reconstruction and cover were chosen, and weren't tested against others. A learned potential (or in a few steps a rule) proposed the step's product, and r²SCAN+rVV10 in our DFT code relaxed it and the surface before the step. Lower forms may exist. The group at C160 after the step was first turned by half a turn about its bond to Si11, from the top of its torsion. The periodic cell is 15.37 by 15.37 Å at 90°, with about 10 Å of vacuum along z. For this record each method relaxed all but the 64 held atoms again, in that same cell, by our quasi-Newton optimiser on VASP's forces, to 0.015 eV/Å unless a doubt says otherwise.", "dft": "Plane-wave PAW DFT in VASP 6.6.1, with a cutoff of 520 eV, the single k-point (0.25, 0.25), Gaussian smearing of 0.02 eV, a dipole correction, and no spin unless a note says so. A value is r²SCAN+rVV10's unless it names another method.", "vibrations": "Each method's force constants are from central differences of its forces, at ±0.03 Å, or ±0.015 Å for an H on C, N, O, F or another H. Only the atoms whose positions are listed move: the added and the reacting groups, some other groups whose bond to H the step stretches, shortens or turns, and some of the atoms that hold them. The others are held in place, and atoms that a translation of the slab relates share their constants.", "bands": "A band gathers nearby modes with one assignment, and gives their summed intensity and their mean wavenumber, weighted by the intensities of r²SCAN+rVV10's modes. Another method's modes, and those with every moving H replaced by D, are matched by overlap, and left out where that is poor. Modes under 300 cm⁻¹ aren't given, nor the slab's own, nor most that are dark because like groups move out of phase. A band's coupling is the kinetic energy that the held neighbours would have as free masses, as a share of its own. It's stated from 4%, where the band is less sure, and the band is left out from 8%, or from 30% for a ligand's own motion. Some that are given still lie among the slab's own phonons, and would mix with them.", "assignments": "Our code makes the assignments, by each bond's share of the potential energy and the bends' kinetic energies. Shares are rough for bends, and for bonds in a ring or a bridge, so a name with a share under half is unsure too. “On” lists a group's bonded neighbours, and a dash says nothing of a bond's order. Symmetric and antisymmetric compare a bridge's bonds to like atoms, and otherwise the like bonds of the atom that is named first. A force constant is the Cartesian one between the bond's two atoms, along the bond, and not a valence one.", "intensities": "An intensity is the usual double-harmonic one, per mole of cells, for only the named directions of the field. The normal one is from the slope of the whole cell's dipole, so it includes the slab's screening, and is that for a field in the vacuum. That slope is found from the forces in fields of ±0.1 V/Å. The in-plane one sums both directions, from PBEsol's Born charges by perturbation theory, with no dipole correction. These are rough on so few k-points, and what their sum misses zero by is taken off the slab's own heavy atoms.", "anharmonicity": "“With anharmonicity” is an estimate for stretches of H, which takes each bond as a Morse oscillator whose exponent is from DFT's forces at ±0.06 Å, with one exponent for all of a carbon's H. It's rough for hydrogen-bonded groups."}, "known_errors": ["Against 31 measured bands of groups on semiconductors, r²SCAN+rVV10's wavenumbers (with anharmonicity for stretches of H, and otherwise harmonic) are a median 0.6% off, or 12 cm⁻¹, with 12 too high. 30 are within 6%, and the worst is 7% off. Of 23 differences of 20 cm⁻¹ or more between like bands, 23 have the right sign, and their median error is 30%. That passed our marks, which were a median of 2.5%, nine in ten within 6%, four signs in five, and differences to 50%.", "Intensities weren't checked on surfaces. In 21 measured bands of 8 small gases, r²SCAN+rVV10's are a median 18% off, and lie between 0.7 and 1.6 times the measured ones, which are themselves unsure by 10 to 20%.", "The former's intensities of over 10 km/mol changed by a median of under 1% (at most 87%).", "The former's intensities of over 10 km/mol changed by a median 3% (at most 25%).", "Wavenumbers are unscaled, and are for this one structure at rest, with its periodic images moving in phase. Overtones, Fermi resonances, line widths, temperature, other conformers and sites, and coupling to groups that are held are all left out."], "after_the_step": {"moving_atoms": "Si₃CH₆", "modes_given": "18 of 30", "bands": [{"assignment": "antisymmetric C–H stretch of CH₃ on Si", "at": "C160", "modes": 2, "harmonic_per_cm": {"r²SCAN+rVV10": 3099, "rev-vdW-DF2": 3007, "PBEsol": 3039}, "range_per_cm": [3098, 3103], "with_anharmonicity_per_cm": 2970, "harmonic_with_D_per_cm": 2293, "normal_intensity_km_per_mol": {"r²SCAN+rVV10": 0.1, "rev-vdW-DF2": 0.2, "PBEsol": 0.0}, "in_plane_intensity_km_per_mol": {"PBEsol": 0.8}, "bond_Å": {"r²SCAN+rVV10": 1.094, "rev-vdW-DF2": 1.103, "PBEsol": 1.103}, "force_constant_eV_per_Å2": 30.2}, {"assignment": "symmetric C–H stretch of CH₃ on Si", "at": "C160", "modes": 1, "harmonic_per_cm": {"r²SCAN+rVV10": 3010, "rev-vdW-DF2": 2927, "PBEsol": 2947}, "with_anharmonicity_per_cm": 2882, "harmonic_with_D_per_cm": 2159, "normal_intensity_km_per_mol": {"r²SCAN+rVV10": 2.1, "rev-vdW-DF2": 1.9, "PBEsol": 1.2}, "in_plane_intensity_km_per_mol": {"PBEsol": 0.0}, "bond_Å": {"r²SCAN+rVV10": 1.094, "rev-vdW-DF2": 1.103, "PBEsol": 1.103}, "force_constant_eV_per_Å2": 30.2}, {"assignment": "antisymmetric Si–H stretch of SiH₃ on Si", "at": "Si159", "modes": 2, "harmonic_per_cm": {"r²SCAN+rVV10": 2206, "rev-vdW-DF2": 2138, "PBEsol": 2142}, "range_per_cm": [2204, 2209], "with_anharmonicity_per_cm": 2129, "harmonic_with_D_per_cm": 1594, "normal_intensity_km_per_mol": {"r²SCAN+rVV10": 1.3, "rev-vdW-DF2": 2.1, "PBEsol": 3.0}, "bond_Å": {"r²SCAN+rVV10": 1.486, "rev-vdW-DF2": 1.498, "PBEsol": 1.5}, "force_constant_eV_per_Å2": 16.5}, {"assignment": "symmetric Si–H stretch of SiH₃ on Si", "at": "Si159", "modes": 1, "harmonic_per_cm": {"r²SCAN+rVV10": 2193, "rev-vdW-DF2": 2123, "PBEsol": 2126}, "with_anharmonicity_per_cm": 2116, "harmonic_with_D_per_cm": 1560, "bond_Å": {"r²SCAN+rVV10": 1.486, "rev-vdW-DF2": 1.498, "PBEsol": 1.501}, "force_constant_eV_per_Å2": 16.5}, {"assignment": "antisymmetric deformation of CH₃ on Si", "at": "C160", "modes": 2, "harmonic_per_cm": {"r²SCAN+rVV10": 1435, "rev-vdW-DF2": 1397, "PBEsol": 1372}, "harmonic_with_D_per_cm": 1036, "normal_intensity_km_per_mol": {"r²SCAN+rVV10": 1.0, "rev-vdW-DF2": 1.0, "PBEsol": 1.1}, "in_plane_intensity_km_per_mol": {"PBEsol": 3.2}}, {"assignment": "umbrella of CH₃ on Si", "at": "C160", "modes": 1, "harmonic_per_cm": {"r²SCAN+rVV10": 1253, "rev-vdW-DF2": 1224, "PBEsol": 1195}, "harmonic_with_D_per_cm": 977, "normal_intensity_km_per_mol": {"r²SCAN+rVV10": 6.6, "rev-vdW-DF2": 5.3, "PBEsol": 7.2}, "in_plane_intensity_km_per_mol": {"PBEsol": 0.3}}, {"assignment": "antisymmetric deformation of SiH₃ on Si", "at": "Si159", "modes": 2, "harmonic_per_cm": {"r²SCAN+rVV10": 937, "rev-vdW-DF2": 906, "PBEsol": 887}, "harmonic_with_D_per_cm": 671}, {"assignment": "umbrella of SiH₃ on Si", "at": "Si159", "modes": 1, "harmonic_per_cm": {"r²SCAN+rVV10": 861, "rev-vdW-DF2": 832, "PBEsol": 806}, "harmonic_with_D_per_cm": 637}, {"assignment": "rock of CH₃ on Si", "at": "C160", "modes": 2, "harmonic_per_cm": {"r²SCAN+rVV10": 786, "rev-vdW-DF2": 763, "PBEsol": 747}, "range_per_cm": [781, 788], "harmonic_with_D_per_cm": 612, "normal_intensity_km_per_mol": {"r²SCAN+rVV10": 0.1, "rev-vdW-DF2": 0.1, "PBEsol": 0.1}, "in_plane_intensity_km_per_mol": {"PBEsol": 340}}, {"assignment": "Si–C stretch of CH₃ on Si", "at": "C160", "modes": 1, "harmonic_per_cm": {"r²SCAN+rVV10": 690, "rev-vdW-DF2": 668, "PBEsol": 681}, "harmonic_with_D_per_cm": 645, "normal_intensity_km_per_mol": {"r²SCAN+rVV10": 3.3, "rev-vdW-DF2": 3.0, "PBEsol": 2.8}, "in_plane_intensity_km_per_mol": {"PBEsol": 4.8}, "bond_Å": {"r²SCAN+rVV10": 1.885, "rev-vdW-DF2": 1.898, "PBEsol": 1.888}, "force_constant_eV_per_Å2": 13.2}, {"assignment": "rock of SiH₃ on Si", "at": "Si159", "modes": 2, "harmonic_per_cm": {"r²SCAN+rVV10": 523, "rev-vdW-DF2": 500, "PBEsol": 488}, "range_per_cm": [519, 523], "harmonic_with_D_per_cm": 420, "normal_intensity_km_per_mol": {"r²SCAN+rVV10": 0.7, "rev-vdW-DF2": 0.7, "PBEsol": 0.6}}, {"assignment": "Si–Si stretch of SiH₃ on Si", "at": "Si159", "share_percent": 76, "mixed_with": "motion of the slab's own bonds (23%)", "modes": 1, "harmonic_per_cm": {"r²SCAN+rVV10": 470, "rev-vdW-DF2": 454, "PBEsol": 457}, "harmonic_with_D_per_cm": 457, "normal_intensity_km_per_mol": {"r²SCAN+rVV10": 0.2, "rev-vdW-DF2": 0.2, "PBEsol": 0.3}, "in_plane_intensity_km_per_mol": {"PBEsol": 1.9}, "bond_Å": {"r²SCAN+rVV10": 2.333, "rev-vdW-DF2": 2.346, "PBEsol": 2.337}, "force_constant_eV_per_Å2": 9.1}], "positions_Å": "Si11 8.38 7.69 13.76; Si12 10.80 7.69 13.73; Si159 11.59 7.69 15.93; C160 7.69 7.69 15.51; H161 8.02 8.57 16.06; H162 8.01 6.80 16.06; H163 6.60 7.69 15.48; H164 11.11 6.49 16.65; H165 11.10 8.89 16.65; H166 13.08 7.70 15.95"}, "difference_spectrum": {"about": "r²SCAN+rVV10's harmonic spectrum of the moving groups alone, after the step less before, for a field along the normal, with Gaussian lines 20 cm⁻¹ wide at half height. These are its largest peaks above 1000 cm⁻¹ that come from the bands given, each as the km/mol of one line of the same height. A band that only shifts makes a loss beside a gain, though one of the two can be too low or too weak to be listed. Gases aren't included. Nor are any groups that were held, whose intensities can change by as much or more, as an adsorbate screens or turns them.", "peaks": [{"per_cm": 3010, "mostly": "symmetric C–H stretch of CH₃ on Si"}, {"per_cm": 2193, "mostly": "symmetric Si–H stretch of SiH₃ on Si"}, {"per_cm": 1435, "gain": 1.0, "mostly": "antisymmetric deformation of CH₃ on Si"}, {"per_cm": 1253, "gain": 6.6, "mostly": "umbrella of CH₃ on Si"}]}, "notes": ["No bands were calculated before the step, where the reacting site has only bare atoms."], "run_times": ["r²SCAN+rVV10 relaxation in VASP, after a rough warm-up in PBEsol (166 atoms): 1,053 s on 32 vCPUs (AMD EPYC).", "r²SCAN+rVV10 force constants and dipole derivatives by finite differences in VASP, after a rough warm-up in PBEsol, 3 runs (166 atoms): 6,461 to 8,976 s each on 32 vCPUs (AMD EPYC, Intel Xeon).", "r²SCAN+rVV10 forces in two fields along the normal in VASP, after a rough warm-up in PBEsol (166 atoms): 956 s on 32 vCPUs (Intel Xeon).", "rev-vdW-DF2 relaxation in VASP, after a rough warm-up in PBEsol (166 atoms): 938 s on 16 vCPUs (Intel Xeon).", "rev-vdW-DF2 force constants and dipole derivatives by finite differences in VASP, after a rough warm-up in PBEsol, 2 runs (166 atoms): 4,723 to 8,726 s each on 16 vCPUs (AMD EPYC, Intel Xeon).", "rev-vdW-DF2 forces in two fields along the normal in VASP, after a rough warm-up in PBEsol (166 atoms): 1,083 s on 16 vCPUs (Intel Xeon).", "PBEsol relaxation in VASP, after a rough warm-up in PBEsol (166 atoms): 531 s on 16 vCPUs (Intel Xeon).", "PBEsol force constants and dipole derivatives by finite differences in VASP, after a rough warm-up in PBEsol, 2 runs (166 atoms): 3,209 to 4,561 s each on 16 vCPUs (Intel Xeon).", "PBEsol Born charges by perturbation theory in VASP, after a rough warm-up in PBEsol (166 atoms): 2,545 s on 16 vCPUs (Intel Xeon).", "PBEsol forces in two fields along the normal in VASP, after a rough warm-up in PBEsol (166 atoms): 659 s on 16 vCPUs (Intel Xeon)."]}